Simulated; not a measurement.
{"formula": "MnOF", "space_group": "P4_12_12", "property": "band gap", "method": {"name": "HSE06, without phonons or spin–orbit coupling", "program": "dft", "known_error": "In our tests on 44 magnetic insulators of 3d metals, HSE06 missed the measured gap, mostly an edge of absorption, by 0.7 eV on average, and was usually too wide."}, "notes": ["The remaining notes are on the crystal's structure and ground state.", "r²SCAN+U can choose the wrong magnetic order, or give one to a crystal that really has none."], "values": {"band_gap_eV": 2.13, "gap_type": "direct", "valence_top_at": "Γ", "conduction_bottom_at": "Γ", "least_direct_gap_eV": 2.13, "sizes_of_the_largest_moments_within_atomic_spheres_μB": {"Mn": 3.38}}, "structure": {"cell": {"a": 4.566, "c": 6.199}, "sites": [["Mn", "4a", 0.029, 0.029, 0], ["O", "4a", 0.324, 0.324, 0], ["F", "4a", 0.727, 0.727, 0]], "relaxed_in": "r²SCAN+U (U = 1.7 eV on Mn)", "starting_structure": "a calculated one from the Alexandria database"}, "ground_state": {"method": "r²SCAN+U", "program": "dft", "energy_above_hull_meV_per_atom": 17, "band_gap_eV": 0.6, "magnetic_order": "ferromagnetic"}, "notes_on_the_results": {"notes": ["Both edges belong to the majority spin.", "The remaining notes are on the crystal's structure and ground state.", "The gap depends on the magnetic order: on the k-points of the final runs in r²SCAN+U, an order with opposed spins at +11.0 meV per Mn has a gap about 0.5 eV wider than the given order's."]}, "run_times": {"this_property": ["HSE06 single point with band energies (12 atoms, 64 k-points, bands at 2 k-points, spin-polarised): 30 s on 16 vCPUs (AMD EPYC)."]}}